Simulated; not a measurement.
{"material": "amorphous Si₄₆Li₂₃Ti₁₉Al₁₂ oxide", "family": "silicate glasses and oxynitrides", "design": {"base": "Si", "second": "Ti", "second_percent": 19, "third": "Li", "third_percent": 23, "fourth": "Al", "fourth_percent": 12, "nitrogen": 0}, "nominal_atomic_percent": {"Al": 4.62, "Li": 8.86, "O": 61.46, "Si": 17.73, "Ti": 7.32}, "method": "One cell of this glass, which learned potentials quenched from the melt and DFT then relaxed. One cell's values scatter about the glass's. Springs kept the hot anions from pairing. So fast a quench leaves more disorder than a real glass has, and the composition may really crystallise or unmix. VASP then calculated the cells in r²SCAN+rVV10 at one k-point, without spin. A cell counts as relaxed if no force is over 0.15 eV/Å. A learned potential proposes how the ions follow a strain or a field, and directions in which it slides are pinned. That can leave one cell's modulus a fifth too high. The moduli are Voigt's averages, an upper bound. Neighbours are counted within 1.32 times the cation's usual distance to its three nearest anions, and their means are over the cations. The mean bond length averages each kind of bond's median. The formation energy is from the elements' crystals and molecules, whose runs had their own cutoff and k-meshes, with no correction. The electrons' responses are plain r²SCAN's. The spectrum is of independent electrons on a finer mesh, with the empty bands raised by HSE06's shift. Tauc's line is fitted where α is 30,000 to 200,000 per cm, and no gap is given where it ends well below the cells' lowest transitions. The index is at 633 nm, from ε∞ in a finite field, with that spectrum's dispersion.", "check_against_measurements": {"summary": "Against measurements on dense films and bulk glasses of oxides and oxynitrides, this method's mean error, and its root-mean-square error in a change, were: density 1% low and 5% (45 cases); Young's modulus 18% low and 21% (29 cases); index 1% high and 3% (34 cases); dielectric constant κ 3% low and 37% (76 cases); Tauc gap 13% low and 23% (31 cases, and 1 with no value). Over amorphous materials of all sorts, they were 1% high and 2% for 50 bond lengths, and 1% high and 13% for 53 coordination numbers. No formation energy or thermal conductivity was compared.", "properties": {"density": {"bar": "met", "least_change_taken_as_resolved": "12%"}, "Young's modulus": {"bar": "missed, with an error in a change of 21% (23% among films), against a bar of 11% and 64% for predicting no change", "least_change_taken_as_resolved": "26%"}, "refractive index": {"bar": "missed, with an error in a change of 4.1% among films, against a bar of 3.5% and 19% for predicting no change", "least_change_taken_as_resolved": "7%"}, "dielectric constant κ": {"bar": "missed, with an error in a change of 37% (45% among films), against a bar of 15% and 90% for predicting no change", "least_change_taken_as_resolved": "57%"}, "Tauc gap": {"bar": "missed, with an error in a change of 23%, against a bar of 9% and 39% for predicting no change", "least_change_taken_as_resolved": "26%"}, "mean bond length": {"bar": "missed, with an error in a change of 2.7% among films, against a bar of 2% and 22% for predicting no change", "least_change_taken_as_resolved": "4%"}, "mean coordination number": {"bar": "missed, with an error in a change of 13% (15% among films), against a bar of 10% and 69% for predicting no change", "least_change_taken_as_resolved": "17%"}}}, "atoms_in_the_cell": {"Al": 4, "Li": 8, "O": 60, "Si": 18, "Ti": 7}, "density_g_per_cm3": 2.645, "youngs_modulus_gpa": 70.707, "mean_coordination": 4.081, "mean_bond_length_angstrom": 1.764, "formation_energy_ev_per_atom": -2.986, "bulk_modulus_gpa": 45.65, "shear_modulus_gpa": 28.468, "failures": [], "structure_from_the_learned_potential": {"cubic_cell_side_angstrom": 10.705, "positions_angstrom": {"Al": [[3.056, 9.479, 2.843], [7.08, 10.011, 1.797], [9.864, 3.618, 0.819], [1.816, 10.266, 0.358]], "Li": [[0.042, 8.422, 1.8], [7.475, 6.023, 6.043], [8.275, 9.584, 9.639], [8.477, 5.561, 3.192], [4.3, 8.55, 0.148], [7.412, 9.938, 6.905], [3.727, 1.956, 1.613], [10.507, 1.311, 9.354]], "O": [[6.438, 0.623, 7.943], [2.23, 8.688, 10.404], [0.598, 5.166, 5.971], [1.593, 8.656, 3.404], [7.56, 3.0, 8.277], [8.53, 6.438, 1.568], [5.65, 6.899, 10.044], [8.052, 5.682, 7.964], [9.812, 8.627, 3.682], [4.065, 4.541, 6.104], [8.468, 10.471, 0.853], [8.873, 0.608, 8.754], [1.698, 9.357, 7.6], [0.246, 10.12, 1.066], [1.129, 7.05, 8.493], [4.242, 5.089, 8.815], [1.995, 3.865, 3.572], [0.549, 7.888, 5.863], [6.927, 1.702, 10.306], [8.071, 6.772, 4.57], [6.905, 3.09, 3.908], [1.895, 1.142, 7.19], [4.58, 1.841, 3.71], [2.353, 1.144, 4.653], [2.778, 5.96, 2.442], [2.724, 6.205, 10.515], [1.836, 3.791, 7.943], [10.218, 1.896, 0.508], [9.624, 4.891, 10.321], [3.305, 3.878, 1.031], [0.114, 7.179, 0.216], [3.975, 8.235, 2.051], [5.364, 6.154, 1.664], [8.201, 7.287, 10.11], [7.284, 8.643, 8.161], [3.897, 10.54, 8.407], [5.7, 2.477, 1.641], [6.803, 0.531, 3.002], [8.016, 9.539, 5.088], [7.34, 8.51, 2.712], [2.981, 7.253, 6.594], [5.854, 6.707, 6.88], [9.96, 3.731, 7.819], [8.15, 3.423, 1.273], [9.705, 0.81, 2.922], [4.654, 0.894, 6.113], [4.049, 9.96, 4.173], [1.598, 0.502, 9.606], [9.432, 3.899, 3.875], [0.562, 2.745, 5.751], [8.567, 1.675, 5.302], [6.247, 9.035, 0.584], [0.073, 0.124, 5.49], [8.023, 4.149, 6.014], [0.598, 4.346, 1.621], [4.642, 6.702, 4.177], [5.96, 4.225, 10.547], [0.307, 6.341, 3.694], [2.931, 0.032, 1.597], [4.491, 2.367, 8.278]], "Si": [[8.411, 4.17, 7.617], [0.488, 7.867, 4.249], [3.924, 0.738, 4.694], [6.778, 3.03, 0.539], [1.576, 7.825, 7.128], [7.556, 1.473, 8.831], [0.596, 3.898, 6.958], [6.075, 1.955, 3.114], [8.207, 8.242, 4.068], [4.168, 6.759, 2.636], [8.272, 3.167, 4.753], [9.364, 6.364, 0.153], [1.199, 1.244, 5.744], [1.574, 7.233, 10.074], [4.873, 0.929, 7.7], [2.179, 4.491, 2.035], [2.277, 10.684, 8.251], [9.814, 0.532, 1.309]], "Ti": [[6.835, 7.05, 8.516], [9.238, 0.182, 4.544], [4.417, 5.25, 10.633], [6.804, 7.315, 0.872], [4.39, 6.338, 5.932], [0.457, 4.599, 4.21], [3.649, 3.873, 7.726]]}}, "structure_relaxed_by_dft": {"cubic_cell_side_angstrom": 10.723, "positions_angstrom": {"Al": [[3.067, 9.481, 2.856], [7.095, 10.031, 1.8], [9.881, 3.626, 0.789], [1.822, 10.275, 0.368]], "Li": [[0.023, 8.43, 1.79], [7.466, 6.033, 6.054], [8.295, 9.59, 9.655], [8.483, 5.547, 3.185], [4.305, 8.539, 0.137], [7.407, 9.952, 6.897], [3.735, 1.965, 1.633], [10.552, 1.314, 9.364]], "O": [[6.46, 0.64, 7.95], [2.223, 8.692, 10.432], [0.629, 5.19, 5.996], [1.604, 8.655, 3.412], [7.589, 3.01, 8.304], [8.536, 6.455, 1.564], [5.643, 6.921, 10.073], [8.048, 5.7, 7.98], [9.834, 8.627, 3.684], [4.06, 4.549, 6.116], [8.481, 10.485, 0.853], [8.897, 0.611, 8.784], [1.711, 9.369, 7.612], [0.247, 10.142, 1.068], [1.119, 7.063, 8.51], [4.261, 5.112, 8.83], [1.95, 3.855, 3.529], [0.547, 7.898, 5.872], [6.931, 1.711, 10.325], [8.084, 6.775, 4.569], [6.915, 3.091, 3.925], [1.893, 1.144, 7.213], [4.585, 1.833, 3.699], [2.363, 1.169, 4.672], [2.801, 5.95, 2.448], [2.724, 6.211, 10.539], [1.85, 3.802, 7.977], [10.228, 1.898, 0.5], [9.596, 4.899, 10.314], [3.327, 3.89, 1.015], [0.103, 7.178, 0.211], [3.985, 8.235, 2.067], [5.389, 6.16, 1.681], [8.198, 7.309, 10.122], [7.261, 8.667, 8.185], [3.918, 10.561, 8.401], [5.714, 2.498, 1.645], [6.812, 0.536, 2.998], [8.038, 9.549, 5.087], [7.366, 8.528, 2.709], [2.976, 7.251, 6.615], [5.851, 6.709, 6.908], [9.978, 3.763, 7.824], [8.173, 3.427, 1.273], [9.714, 0.807, 2.925], [4.675, 0.919, 6.114], [4.043, 9.972, 4.198], [1.625, 0.49, 9.631], [9.456, 3.896, 3.896], [0.574, 2.766, 5.775], [8.586, 1.675, 5.32], [6.243, 9.05, 0.602], [0.079, 0.136, 5.492], [8.03, 4.156, 6.03], [0.613, 4.365, 1.527], [4.651, 6.703, 4.197], [5.982, 4.248, 10.567], [0.32, 6.337, 3.699], [2.937, 0.017, 1.612], [4.51, 2.382, 8.299]], "Si": [[8.424, 4.189, 7.634], [0.493, 7.869, 4.255], [3.93, 0.744, 4.701], [6.794, 3.042, 0.541], [1.57, 7.837, 7.142], [7.576, 1.48, 8.852], [0.612, 3.92, 6.986], [6.086, 1.963, 3.115], [8.229, 8.249, 4.07], [4.184, 6.757, 2.65], [8.286, 3.168, 4.772], [9.36, 6.376, 0.14], [1.205, 1.257, 5.762], [1.568, 7.238, 10.094], [4.892, 0.945, 7.704], [2.171, 4.503, 1.999], [2.292, 10.698, 8.264], [9.827, 0.536, 1.308]], "Ti": [[6.829, 7.067, 8.544], [9.259, 0.184, 4.55], [4.43, 5.261, 10.648], [6.807, 7.334, 0.891], [4.392, 6.344, 5.955], [0.462, 4.605, 4.248], [3.666, 3.889, 7.745]]}}, "run_times": ["melt and quench on the learned potential PET-MAD-S 1.6 (with VASP's single points, to correct its pressure), 6 runs (97 to 104 atoms): 2,855 to 8,077 s each on 4 vCPUs (AMD EPYC, Intel Xeon).", "r²SCAN+rVV10 relaxation in VASP, 6 runs (97 to 104 atoms): 286 to 642 s each on 16 vCPUs (AMD EPYC).", "r²SCAN response to a field in VASP, 4 runs (101 to 104 atoms): 963 to 3,103 s each on 16 vCPUs (AMD EPYC, Intel Xeon).", "r²SCAN response to a field in VASP (again, by damped steps, as the Born charges had missed their sum rule), 2 runs (101 to 103 atoms): 1,546 to 1,547 s each on 16 vCPUs (AMD EPYC).", "r²SCAN+rVV10 force constants in VASP, 4 runs (101 to 104 atoms): 626 to 707 s each on 16 vCPUs (AMD EPYC).", "r²SCAN+rVV10 elastic constants in VASP, 6 runs (97 to 104 atoms): 686 to 1,657 s each on 16 vCPUs (AMD EPYC, Intel Xeon).", "HSE06 levels in VASP, 4 runs (101 to 104 atoms): 149 to 218 s each on 16 vCPUs (AMD EPYC).", "r²SCAN optical spectrum in VASP, 4 runs (101 to 104 atoms): 463 to 529 s each on 16 vCPUs (AMD EPYC, Intel Xeon)."]}